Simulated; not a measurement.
{"formula": "K2BaCd2O4", "space_group": "C2/m", "property": "effective masses", "method": {"name": "r²SCAN without spin–orbit coupling or phonons, as the bare bands' conductivity masses, averaged over each edge's carriers at 300 K", "program": "The DFT code and BoltzTraP2 26.3.1", "known_error": "We have no test on bands as narrow as its holes', whose masses depend strongly on the functional, and whose real carriers often hop as small polarons, while in our tests the electrons' masses of 12 semiconductors were 8% off HSE06's."}, "notes": ["A carrier's mass is the harmonic mean over directions.", "The distance to the next band is the least at one k-point, among the states within 0.1 eV of the edge.", "Coordinates of k are in the reciprocal axes of the conventional cell.", "The remaining notes are on the crystal's structure and ground state.", "The gap of an oxide of Zn, Cd, In or tetravalent Sn in r²SCAN is often half the real one."], "values": {"electron_mass_mₑ": 0.5, "electron_masses_by_direction_mₑ": {"at 21° from [101]": 0.32, "along [10−1]": 0.68, "along b": 0.71}, "electron_density_of_states_mass_mₑ": 0.52, "effective_density_of_conduction_states_at_300_K_per_cm3": 9.5e+18, "conduction_bottom_at": "Γ", "distance_to_the_next_conduction_band_eV": 2.49, "hole_mass_mₑ": 4.3, "hole_masses_by_direction_mₑ": {"along b": 2.6, "at 4° from the normal to the ab plane": 5.0, "at 4° from a": 9.6}, "hole_density_of_states_mass_mₑ": 8.2, "effective_density_of_valence_states_at_300_K_per_cm3": 5.9e+20, "valence_top_at": "zone-boundary point k = (0.5, 0.5, 0)", "distance_to_the_next_valence_band_eV": 0.01}, "structure": {"cell": {"a": 12.619, "b": 3.828, "c": 9.259, "beta": 126.92}, "sites": [["K", "4i", 0.1825, 0, 0.789], ["Ba", "2a", 0, 0, 0], ["Cd", "4i", 0.373, 0, 0.6216], ["O", "4i", 0.2224, 0, 0.3381], ["O", "4i", 0.4339, 0, 0.1371]], "relaxed_in": "r²SCAN", "starting_structure": "a calculated one from the Alexandria database"}, "ground_state": {"method": "r²SCAN", "program": "dft", "energy_above_hull_meV_per_atom": 16, "magnetic_order": "none"}, "run_times": {"this_property": ["r²SCAN single point with band energies (9 atoms, 60 k-points, bands at 88 k-points): 15 s on 4 vCPUs (Intel Xeon).", "r²SCAN single point with band energies, 4 runs (9 atoms, 60 k-points): from 6 s to 25 s (both of those: bands at 320 k-points) on 16 vCPUs, summing to 48 s.", "BoltzTraP2, band interpolation and Boltzmann transport (9 atoms, 5 bands, 599 irreducible k-points): 7 s on 4 vCPUs (Intel Xeon).", "Together these used 14 vCPU-minutes."]}}